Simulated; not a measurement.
{"formula": "Sc2Rh5SnGe2", "space_group": "P4/mbm", "property": "Mössbauer parameters", "of": {"nucleus": "119Sn"}, "method": {"name": "r²SCAN", "program": "dft", "known_error": "In our tests its isomer shifts missed 27 measured ones by 0.12 mm/s on average, and its splittings were typically a quarter off, and too large for tin(II)."}, "notes": ["The parameters are for atoms at rest. Velocities are for the γ ray of 23.87 keV. The splitting has the sign of eQVzz, for the excited level's tabulated quadrupole moment Q of −132 mb (Stone, IAEA, INDC(NDS)-0833, 2021).", "The isomer shift is against CaSnO₃ or SnO₂, from the density at the nucleus by a straight line that is fitted to the measured shifts of 27 sites. How well it ranks similar crystals hasn't been tested.", "Spin–orbit coupling is left out, which can move the gradients at and beside Sn. In our tests it moved some heavy elements' by next to nothing, and Bi's in Bi₂Se₃ by over half."], "values": {"sites": {"Sn": {"isomer_shift_mm_per_s": 1.42, "quadrupole_splitting_mm_per_s": 0.05, "Vzz_1e21_V_per_m2": -0.64, "asymmetry": 0, "Vzz_axis": "along c"}}}, "structure": {"cell": {"a": 9.458, "c": 3.603}, "sites": [["Sc", "4g", 0.1734, 0.6734, 0], ["Rh", "2c", 0, 0.5, 0.5], ["Rh", "8j", 0.0715, 0.2089, 0.5], ["Sn", "2a", 0, 0, 0], ["Ge", "4g", 0.3755, 0.8755, 0]], "relaxed_in": "r²SCAN", "starting_structure": "a calculated one from the Alexandria database"}, "ground_state": {"method": "r²SCAN", "program": "dft", "energy_above_hull_meV_per_atom": 65, "magnetic_order": "none"}, "notes_on_the_results": {"notes": ["By Löwdin's projections, Sn's valence shell holds 1.33 s and 2.82 p electrons, of which the p orbital along the axis of Vzz holds 0.91 electrons, and the two across it 0.96 each on average. These counts move charge from anions to cations, so they compare only between sites with like neighbours, and to about 0.03 electron. In our tests an imbalance of under 0.2 electron followed the gradient poorly. In a few test crystals an s electron was worth about +3.6 mm/s of shift, and a p electron −0.4."]}, "run_times": {"this_property": ["r²SCAN single point with electric field gradients, 2 runs (20 atoms): 8 s (288 k-points) and 12 s (576 k-points) on 16 vCPUs (AMD EPYC).", "r²SCAN single point (20 atoms, 288 k-points): 38 s on 16 vCPUs (Intel Xeon).", "Together these used 15 vCPU-minutes."]}}